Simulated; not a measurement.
{"formula": "Fe3PdAs8", "space_group": "P2/m", "property": "magnetocrystalline anisotropy and orbital moments", "method": {"name": "r²SCAN with spin–orbit coupling, in the projected form, by second variation, summed by tetrahedra, without the spins' canting", "program": "dft", "known_error": "On 20 ferromagnetic metals in our tests, given their measured structures and orders, it had the measured easy direction for 16 and the anisotropy constant within a factor of two for 10, but another order can reverse its sign. r²SCAN has no unique form for spins that can tilt. On 60 random magnets with small cells, in the DFT code but with smearing, older PAW data and coarser k-meshes, the spin–orbit part in its multicollinear form, which we trust less, differed from the projected form's by a median of 21%, and had the other sign for 6."}, "notes": ["In the calculated order, spins are parallel out to 3.05 Å, and opposed in all of the Fe1–Fe2 pairs at 4.26 Å and in none of the Fe1–Fe1 pairs at 5.25 Å. An element's sites are numbered as they come in the structure. The real crystal's pattern can be another.", "The anisotropy is for 0 K, and includes the dipolar energy. We haven't tested the orbital moments against measurements.", "The remaining notes are on the crystal's structure and ground state.", "r²SCAN puts the magnetic metals Cr, Fe and Co too low in energy beside many of their compounds, so one that has been made can seem unstable, most of all where that element is among its competing phases.", "r²SCAN can give a metal moments that are too large, or that the real one lacks, and can choose the wrong order."], "structure": {"cell": {"a": 5.251, "b": 3.048, "c": 12.075, "beta": 90.11}, "sites": [["Fe", "1a", 0, 0, 0], ["Fe", "2n", 0.497, 0.5, 0.7522], ["Pd", "1c", 0, 0, 0.5], ["As", "2m", 0.1827, 0, 0.6935], ["As", "2m", 0.1905, 0, 0.1802], ["As", "2n", 0.3181, 0.5, 0.9329], ["As", "2n", 0.3396, 0.5, 0.4258]], "relaxed_in": "r²SCAN", "starting_structure": "a calculated one, made by putting other elements into a structure from the Materials Project or the Crystallography Open Database and relaxing it with the learned potential PET-OMat"}, "values": {"anisotropy_constant_MJ_per_m3": 0.08, "anisotropy_energy_meV_per_magnetic_atom": 0.032, "easy_axis": "[0.41 0 1]", "hard_axis": "[1 0 −0.08]", "direction_is_clear_of_the_k_point_error": true, "orbital_moments_μB": {"spins along [0.41 0 1]": {"Fe1": 0.048, "Fe2": 0.02, "Pd": 0.001}, "spins along b": {"Fe1": 0.039, "Fe2": 0.017, "Pd": 0.004}}}, "ground_state": {"method": "r²SCAN", "program": "dft", "energy_above_hull_meV_per_atom": 8, "magnetic_order": "ferrimagnetic", "kind_of_order_is_decided_in_this_method": false}, "notes_on_the_results": {"notes": ["Spin–orbit coupling is added to the collinear state by second variation. In r²SCAN the spin moments within atomic spheres are Fe1 −1.61, Fe2 0.94 μB.", "The easiest direction is [0.41 0 1]. Spins along b cost 0.0323 meV per magnetic atom more, and along [1 0 −0.08], the hardest, 0.1265. The barrier between the first two is K = 0.080 MJ/m³, to within about 0.014 from the k-points and how they are summed.", "In meV per magnetic atom, the energy along b less that along [0.41 0 1] is made of +0.045 from spin–orbit coupling in second variation with smearing, −0.002 from removing the smearing and −0.011 from the dipolar fields between the atoms (without a sample's shape). Half the change in each element's spin–orbit energy is Fe +0.045, Pd +0.005, As −0.005. That splits what two elements cause together equally between them, and would add up to the first part if second order were exact.", "Orbital moments are means over a site's atoms, projected on orthogonalised (Löwdin) atomic orbitals, in second variation, and positive where parallel to the atom's spin.", "The dipolar part is summed over the spin density of the run without spin–orbit coupling. It leaves out each atom's field on itself, taking an atom to be all the points that lie nearest to it.", "In its projected form, r²SCAN sees the spin density only along the direction that is being tested, so a tilt of the spins away from that direction has no exchange field. Symmetry lets the spins cant when they lie along some of these directions. The projected form leaves out the energy of that canting, which can exceed the whole anisotropy, and reverse its sign.", "The finest k-mesh has 1,536 points. The directions' energies are summed on it by tetrahedra, which have no smearing but converge more slowly with the k-mesh. The density, the spin and orbital moments and the elements' shares have a Gaussian smearing of 0.1 eV. The PAW data and the cutoff, of 561 eV, are the defaults of the DFT code."]}, "run_times": {"this_property": ["r²SCAN single point (12 atoms, 192 k-points, spin-polarised): 29 s on 8 vCPUs (Intel Xeon).", "NumPy and SciPy, dipolar sum over the spin density: 4 s on 8 vCPUs (Intel Xeon).", "r²SCAN single point with force-theorem magnetic anisotropy, continued from the converged state (12 atoms, 192 k-points, 1,536-point k-mesh for the non-self-consistent bands, spin-polarised): 3.4 min on 8 vCPUs (Intel Xeon).", "Together these used 32 vCPU-minutes."]}}